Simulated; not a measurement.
{"compound": "Sc(C5H4SiMe3)3", "formula": "C24H39ScSi3", "g_per_mol": 456.8, "ligands_with_charges_guessed_from_their_bond_lengths": {"C5H4SiMe3": "C[Si](C)(C)c1cc[cH-]c1, bound by 5 C in the start"}, "crystal": "This packing is hypothetical. The start is the measured structure of Lu(C5H4SiMe3)3 (at 83 K, Peterson et al., 2013, doi:10.1021/om400116d; COD 4080715), with its Lu replaced by Sc. A real crystal of the compound, if there is one, may pack or join in another way, which would probably make it less volatile. As it's used here, it's in Pbca and is made of molecules, with 8 C24H39ScSi3 in a primitive cell.", "method": "Plane-wave PAW DFT in VASP 6.6.1, at 520 eV, without spin–orbit coupling. rev-vdW-DF2 relaxed the crystal, with its cell and in its starting symmetry unless a mode at Γ proved clearly unstable, and the free molecule. r²SCAN-D4, r²SCAN+rVV10 and, in all but the dearest crystals, PBE0-D4 are single points on those structures. The compound is taken to stay this crystal and to evaporate whole: melting, other crystal forms, the loss of a ligand and decomposition weren't calculated, so a value doesn't show that it can be sublimed. Each molecule is in a cube that keeps it over 9 Å from its images, with a dipole correction. The crystal's k-mesh is 2×1×1 for its energies, in a primitive cell of 8.0×22.1×28.4 Å, and repeats over at least 10.5 Å for its relaxation. PBE0's exact exchange is cut off at 7 Å in both phases. No larger or smaller molecule was tried in the vapour. Its vibrations weren't calculated, so it has no vapour pressure, and the crystal's stability is untested.", "known_errors": ["In a check against measurements, rev-vdW-DF2 met our marks for enthalpies and temperatures, but missed our mark for changes between like compounds. They're mostly halides, carbonyls, cyclopentadienyls and β-diketonates, with no amide or alkoxide. Some vibrations, single points and gases' shapes were redone after its first scores.", "On 69 measured crystals the enthalpy's mean error was 13% in rev-vdW-DF2, 13% in r²SCAN-D4, 19% in r²SCAN+rVV10 and 11% in PBE0-D4, with biases of +8%, +3%, +17% and +3%. Part of that is the measurements', as two of one compound differ by 13% on average, in the 39 that have several. In rev-vdW-DF2 the change between 92 like pairs was off by 14 kJ/mol (81% of its mean size), with the right sign in 40 of the 53 changes of 10 kJ/mol or more.", "On 29, the kelvins at which a measured pressure is reached were off by 8%, 12%, 8% and 12%, in that order of methods, and the pressures by a mean 1.0, 1.6, 1.0 and 1.7 powers of ten. For the 16 metal-organics, hypothetical packings included, log10 of the calculated pressure over the measured one averaged +1.2, +1.9, +0.1 and +2.4, and 9 M(acac)3's entropies of sublimation were 12 to 20% too high, which r²SCAN+rVV10's high enthalpies offset.", "Hypothetical packings were off by 24% in 25 enthalpies and 15% in 6 temperatures, in rev-vdW-DF2. The worst temperature, ZrBr4's, was off by -44%.", "A second DFT program, our DFT code, repeated 44 early crystals' static energies on the same structures. It differed by a mean 1.5% in r²SCAN+rVV10, but was always lower in rev-vdW-DF2: by 4 to 7% for compounds with carbon, and by up to 18% for halides.", "In small crystals, 680 eV (six tested) or finer grids (five) moved the static energies by 0.6% at most. Another 3 Å on the least vacuum and the mesh's least repeat (eleven) moved them by up to 0.3%, or 2% in SbI3. A larger cell for the vibrations moved six crystals' entropies by up to 1.6%, and their lowest optical modes by up to 7%, but in 39 whose first cell had forces of over 0.04 eV/Å it moved the entropy by up to 6%, and in 17 of those a low mode by 10 to 58%. ", "For a random 30 early molecules of over 35 atoms, a longer search of the gas's shapes, from another seed, gained at most 0.6 kJ/mol (0.3% of the static energy). "], "spin": {"net_unpaired_electrons": "0", "about": "The lowest that was found in r²SCAN, for the molecule in its starting shape. It's held in both phases, with the crystal's molecules parallel.", "others_in_kJ_per_mol_above_it": {"2": 186}}, "sublimation": [{"change": "Sc(C5H4SiMe3)3, crystal → Sc(C5H4SiMe3)3, gas", "static_energy_kJ_per_mol": {"rev-vdW-DF2": 150.6, "r²SCAN-D4": 128.4, "r²SCAN+rVV10": 149.1, "PBE0-D4": 127.7, "range": "22.9 kJ/mol, 16% of their mean size"}, "enthalpy_at_298_K_kJ_per_mol_guessed_as_2RT_less": {"rev-vdW-DF2": 145.6, "r²SCAN-D4": 123.5, "r²SCAN+rVV10": 144.1, "PBE0-D4": 122.7, "range": "22.9 kJ/mol, 17% of their mean size"}}], "parts_of_the_first_static_energy_kJ_per_mol": {"parting_the_rigid_molecules_in_rev-vdW-DF2": 162.9, "their_relaxing_in_the_gas_in_rev-vdW-DF2": -12.3, "the_D4_term_of_r²SCAN-D4": 97.8, "the_D4_term_of_PBE0-D4": 155.8}, "in_rev-vdW-DF2": {"mean_bonds_Å": {"relaxed_crystal": {"Sc–C": 2.588}, "gas": {"Sc–C": 2.583}}, "crystal": {"density_g_per_cm3": 1.204, "short_contacts_between_molecules_Å": {"C···H": 2.7, "H···H": 2.15, "C···C": 3.49}, "space_group": "Pbca", "hall_symbol": "-P 2ac 2ab", "cell_Å_and_degrees": [8.029, 22.11, 28.401, 90.0, 90.0, 90.0], "fractional_sites": "Sc 0.5710 0.7685 0.1245; Si 0.7174 0.9001 0.0282; Si 0.7327 0.6159 0.1796; Si 0.2694 0.9106 0.1488; C 0.7331 0.9588 0.0761; C 0.9103 0.9083 0.9907; C 0.5320 0.9116 0.9885; C 0.9335 0.5994 0.1480; C 0.7402 0.5778 0.2390; C 0.5526 0.5834 0.1454; C 0.0719 0.9156 0.1844; C 0.4426 0.9365 0.1889; C 0.2534 0.9624 0.0964; C 0.7036 0.7171 0.0525; C 0.8367 0.7344 0.0828; C 0.7285 0.8020 0.1987; C 0.5649 0.7859 0.2136; C 0.2730 0.7262 0.1256; C 0.3063 0.7470 0.0791; C 0.6355 0.7705 0.0329; C 0.8441 0.7980 0.0836; C 0.8114 0.7485 0.1851; C 0.5464 0.7232 0.2073; C 0.2591 0.7773 0.1552; C 0.3181 0.8105 0.0807; C 0.7180 0.8216 0.0526; C 0.6983 0.6989 0.1884; C 0.2930 0.8305 0.1283; H 0.6260 0.9585 0.1002; H 0.7437 0.0046 0.0610; H 0.8461 0.9507 0.0972; H 0.9014 0.8797 0.9590; H 0.9272 0.9555 0.9789; H 0.0225 0.8944 0.0104; H 0.5217 0.8728 0.9642; H 0.5491 0.9526 0.9670; H 0.4125 0.9159 0.0072; H 0.0385 0.6246 0.1634; H 0.9269 0.6103 0.1102; H 0.9622 0.5508 0.1507; H 0.6253 0.5862 0.2593; H 0.8456 0.5947 0.2602; H 0.7552 0.5284 0.2352; H 0.5642 0.5339 0.1425; H 0.5477 0.6018 0.1094; H 0.4323 0.5932 0.1626; H 0.0590 0.9603 0.2012; H 0.0734 0.8810 0.2123; H 0.9610 0.9077 0.1624; H 0.4272 0.9850 0.1969; H 0.4370 0.9123 0.2227; H 0.5682 0.9298 0.1741; H 0.2351 0.0096 0.1078; H 0.1468 0.9499 0.0739; H 0.3661 0.9611 0.0744; H 0.6660 0.6709 0.0442; H 0.9189 0.7041 0.1018; H 0.7818 0.8474 0.1994; H 0.4706 0.8164 0.2274; H 0.2567 0.6791 0.1361; H 0.3166 0.7191 0.0477; H 0.5337 0.7720 0.0076; H 0.9356 0.8244 0.1032; H 0.9392 0.7463 0.1725; H 0.4345 0.6974 0.2157; H 0.2338 0.7760 0.1929; H 0.3412 0.8397 0.0506"}, "gas": {"Sc(C5H4SiMe3)3": {"search": "The learned potential OrbMol-v2 relaxed 40 shaken starts, with any groups turned, and no other isomer tried. DFT relaxed the shape that it has in the crystal's start, and the potential's lowest. The second ended lower, by 3.5 kJ/mol.", "ligand_atoms_at_bonding_distance": "Sc has 15 C", "dipole_D": 0.03, "structure_Å": "Sc -0.105 -0.386 -0.256; Si -3.451 -2.175 -1.445; Si 1.839 0.161 3.261; Si 1.900 3.081 -1.103; C -2.175 -3.257 -2.319; C -4.598 -3.297 -0.461; C -4.449 -1.212 -2.718; C 1.047 -0.706 4.732; C 3.700 0.280 3.521; C 1.144 1.912 3.150; C 2.408 4.031 -2.648; C 0.725 4.154 -0.095; C 3.460 2.678 -0.127; C -2.001 0.960 0.833; C -1.698 -0.140 1.688; C 0.860 -2.671 0.434; C 1.865 -1.967 -0.287; C -0.661 0.261 -2.635; C 0.566 -0.456 -2.747; C -2.620 0.444 -0.326; C -2.092 -1.319 1.024; C 0.699 -2.029 1.681; C 2.264 -0.865 0.497; C -0.387 1.476 -1.975; C 1.583 0.341 -2.183; C -2.644 -0.978 -0.255; C 1.529 -0.877 1.732; C 1.008 1.533 -1.653; H -1.500 -2.667 -2.959; H -2.675 -4.003 -2.959; H -1.555 -3.807 -1.592; H -5.367 -2.712 0.066; H -5.108 -4.020 -1.119; H -4.040 -3.871 0.296; H -4.973 -1.903 -3.398; H -3.822 -0.554 -3.340; H -5.209 -0.584 -2.228; H 1.447 -1.724 4.856; H -0.048 -0.786 4.631; H 1.249 -0.148 5.661; H 4.197 0.768 2.667; H 4.145 -0.721 3.634; H 3.938 0.865 4.424; H 0.053 1.920 3.003; H 1.600 2.483 2.327; H 1.358 2.457 4.084; H 1.528 4.275 -3.265; H 3.094 3.433 -3.269; H 2.916 4.974 -2.391; H 1.232 5.069 0.252; H -0.136 4.467 -0.707; H 0.334 3.631 0.791; H 4.012 3.602 0.110; H 4.137 2.034 -0.713; H 3.247 2.165 0.823; H -1.830 2.013 1.057; H -1.261 -0.075 2.681; H 0.354 -3.579 0.105; H 2.254 -2.242 -1.264; H -1.626 -0.067 -3.013; H 0.697 -1.431 -3.215; H -2.971 1.033 -1.169; H -2.013 -2.330 1.418; H 0.010 -2.337 2.464; H 3.031 -0.141 0.230; H -1.110 2.257 -1.749; H 2.632 0.062 -2.111"}}}, "run_times": ["r²SCAN single point on a molecule, to choose its spin, in VASP, 2 runs (67 atoms): 60 to 110 s each on 32 vCPUs (AMD EPYC).", "rev-vdW-DF2 relaxation of a crystal and its cell in VASP, 4 runs (536 atoms): 7,475 to 18,959 s each on 32 vCPUs (AMD EPYC, Intel Xeon).", "single points on a crystal, up to r²SCAN+rVV10, in VASP (536 atoms): 4,387 s on 32 vCPUs (AMD EPYC).", "single points on a crystal, up to PBE0, in VASP (536 atoms): 20,549 s on 32 vCPUs (AMD EPYC).", "rev-vdW-DF2 single point on a molecule in its crystal's shape, in VASP (67 atoms): 147 s on 32 vCPUs (AMD EPYC).", "a search of a molecule's shapes, with the learned potential OrbMol-v2 (67 atoms): 614 s on 8 vCPUs (AMD EPYC).", "rev-vdW-DF2 relaxation of a molecule in VASP, 2 runs (67 atoms): 936 to 2,623 s each on 32 vCPUs (AMD EPYC, Intel Xeon).", "single points on a molecule, up to r²SCAN+rVV10, in VASP (67 atoms): 452 s on 32 vCPUs (Intel Xeon).", "single points on a molecule, up to PBE0, in VASP (67 atoms): 763 s on 32 vCPUs (AMD EPYC)."]}